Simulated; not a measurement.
{"formula": "TaClF8", "space_group": "Pcca", "property": "electric field gradients and quadrupole couplings", "method": {"name": "r²SCAN+rVV10", "program": "dft", "known_error": "In our tests on 74 crystals, 83 quadrupole couplings of various elements lay typically 10% from the measured ones, and within 25% four times in five, though small ones can be far off."}, "notes": ["The gradients are for atoms at rest. Vzz is the tensor's principal value of largest size. A coupling is the size of eQVzz/h, for the isotope's tabulated quadrupole moment Q (Stone, IAEA, INDC(NDS)-0833, 2021). A site's number counts its element's sites in the structure's order.", "Spin–orbit coupling is left out, which can move the gradients at and beside Ta. In our tests it moved some heavy elements' by next to nothing, and Bi's in Bi₂Se₃ by over half.", "The remaining notes are on the crystal's structure and ground state.", "In a crystal of molecules, the gap in r²SCAN+rVV10 was typically 35 to 45% narrower than by G₀W₀ in our tests."], "structure": {"cell": {"a": 9.674, "b": 5.757, "c": 10.347}, "sites": [["Ta", "4c", 0, 0.3976, 0.25], ["Cl", "4d", 0.25, 0, 0.0326], ["F", "8f", 0.1016, 0.3718, 0.4051], ["F", "8f", 0.1204, 0.3791, 0.6847], ["F", "8f", 0.116, 0.144, 0.1804], ["F", "8f", 0.1475, 0.1118, 0.9283]], "relaxed_in": "r²SCAN+rVV10", "starting_structure": "a measured one from the Crystallography Open Database"}, "values": {"sites": {"Ta": {"Vzz_1e21_V_per_m2": -15.6, "asymmetry": 0.1, "isotope": "181Ta", "quadrupole_coupling_size_MHz": 1197, "highest_NQR_line_MHz": 256}, "Cl": {"Vzz_1e21_V_per_m2": -78.7, "asymmetry": 0.2, "Vzz_axis": "at 90° to its shortest bond (to F)", "isotope": "35Cl", "quadrupole_coupling_size_MHz": 156, "highest_NQR_line_MHz": 78.2}, "F1": {"Vzz_1e21_V_per_m2": 3.3, "asymmetry": 0.26}, "F2": {"Vzz_1e21_V_per_m2": 3.71, "asymmetry": 0.16}, "F3": {"Vzz_1e21_V_per_m2": 10.6, "asymmetry": 0.18}, "F4": {"Vzz_1e21_V_per_m2": 37.1, "asymmetry": 0.22}}}, "ground_state": {"method": "r²SCAN+rVV10", "program": "dft", "energy_above_hull_meV_per_atom": 0, "magnetic_order": "none"}, "notes_on_the_results": {"notes": ["By Löwdin's projections, Cl's p orbital along the axis of Vzz holds 1.98 electrons, and the two across it 0.87 each on average. These counts move charge from anions to cations, so they compare only between sites with like neighbours, and to about 0.03 electron. In our tests such counts followed large changes of a gradient, but not always those of about 10%.", "The remaining notes are on the crystal's structure and ground state.", "Its volume ends 7% smaller than in the measured structure from which it began. The calculation leaves out thermal and zero-point expansion."]}, "run_times": {"this_property": ["r²SCAN+rVV10 single point with electric field gradients (40 atoms, 72 k-points): 20 s on 16 vCPUs (Intel Xeon).", "r²SCAN+rVV10 single point (40 atoms, 72 k-points): 34 s on 16 vCPUs (Intel Xeon).", "Together these used 14 vCPU-minutes."]}}